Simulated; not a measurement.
{"formula": "TaNbCo2Sn2", "space_group": "Pm", "property": "band gap", "method": {"name": "HSE06, without phonons or spin–orbit coupling, but for the values that name the coupling", "program": "dft", "known_error": "In our tests on eight compounds of Cr, Fe, Co or Ni without moments, HSE06's gap was always wider than the measured one, by 0.5 to 2.3 eV, about as much as it lay above plain r²SCAN's."}, "notes": ["The change that spin–orbit coupling makes to the gap is from HSE06 made self-consistent with it.", "Coordinates of k are in the reciprocal axes of the conventional cell."], "structure": {"cell": {"a": 8.379, "b": 4.19, "c": 12.569, "beta": 109.47}, "sites": [["Ta", "1a", 0, 0, 0], ["Ta", "1a", 0.2498, 0, 0.4998], ["Ta", "1a", 0.4998, 0, -0.0001], ["Ta", "1b", 0.6249, 0.5, 0.7498], ["Nb", "1a", 0.75, 0, 0.4999], ["Nb", "1b", 0.1249, 0.5, 0.7499], ["Nb", "1b", 0.3751, 0.5, 0.25], ["Nb", "1b", 0.8748, 0.5, 0.2499], ["Co", "1a", 0.1877, 0, 0.8754], ["Co", "1a", 0.437, 0, 0.3752], ["Co", "1a", 0.6873, 0, 0.8749], ["Co", "1a", 0.9381, 0, 0.3751], ["Co", "1b", 0.062, 0.5, 0.1243], ["Co", "1b", 0.3129, 0.5, 0.6248], ["Co", "1b", 0.5622, 0.5, 0.1243], ["Co", "1b", 0.812, 0.5, 0.6252], ["Sn", "1a", 0.1248, 0, 0.2497], ["Sn", "1a", 0.3753, 0, 0.7499], ["Sn", "1a", 0.6248, 0, 0.2497], ["Sn", "1a", 0.8748, 0, 0.7503], ["Sn", "1b", 0.0004, 0.5, 0.5001], ["Sn", "1b", 0.2499, 0.5, 0.9999], ["Sn", "1b", 0.4997, 0.5, 0.5001], ["Sn", "1b", 0.7497, 0.5, 0.9995]], "relaxed_in": "r²SCAN", "starting_structure": "a calculated one from the Open Quantum Materials Database"}, "values": {"band_gap_eV": 1.48, "gap_type": "indirect", "valence_top_at": "zone-boundary point k = (0, 0, 0.5)", "conduction_bottom_at": "zone-boundary point k = (0, 0.5, 0.5)", "least_direct_gap_eV": 1.53, "least_direct_gap_at": "zone-boundary point k = (0, 0.5, 0.5)", "band_gap_with_spin_orbit_eV": 1.43, "least_direct_gap_with_spin_orbit_eV": 1.5}, "ground_state": {"method": "r²SCAN", "program": "dft", "energy_above_hull_meV_per_atom": 0, "band_gap_eV": 1.18, "band_gap_with_spin_orbit_eV": 1.15, "magnetic_order": "none"}, "run_times": {"this_property": ["HSE06 single point with band energies (24 atoms, 50 k-points, bands at 7 k-points): 74 s on 32 vCPUs (AMD EPYC).", "HSE06 single point with band energies (24 atoms, 12 k-points, bands at 2 k-points): 35 s on 16 vCPUs (AMD EPYC).", "HSE06+SOC single point with band energies (24 atoms, 12 k-points, bands at 2 k-points): 4.0 min on 32 vCPUs (AMD EPYC).", "Together these used 2.9 vCPU-hours."]}}